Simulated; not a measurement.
{"formula": "HgCd3Te4", "space_group": "I-42m", "property": "surface energy and band edges", "of": {"face": "(0 0 1)", "termination": "half a plane of Cd, with 2 Te at 1.63 Å beneath it as cut"}, "method": {"name": "r²SCAN+rVV10 on a slab, with HSE06 for the band edges that are marked so", "program": "dft", "known_error": "In our tests on ten faces, ionisation energies were on average 0.4 eV off in HSE06 and 0.8 in r²SCAN, and up to 1.1 and 1.7 too low (MgO), and seven faces' affinities 0.3 and 0.4 eV off on average, and up to 0.9 and 1.2; the surface energy is untested."}, "notes": ["The cut leaves half of one plane on each side, and a face that ends in a whole plane can have very different values.", "The cut breaks 9.4 Cd–Te (2.82 Å) bonds per nm², for the two new faces together.", "The slab is bare and stoichiometric. A learned potential (PET-OMat) chose its cut and starting positions, from which r²SCAN+rVV10 relaxed it, with its middle held. A reconstruction may have been missed.", "The remaining notes are on the crystal's structure and ground state.", "Without spin–orbit coupling, a narrow gap in r²SCAN+rVV10 of a compound of Sb, Te, Hg or Tl can be too wide as well as too narrow.", "With spin–orbit coupling a gap in r²SCAN+rVV10 is usually too narrow, so it needn't be nearer the real one than the gap without."], "caution": "Some of these results are doubtful; see the notes after them.", "values": {"surface_energy_J_per_m2": 0.44, "ionisation_energy_eV": 5.18, "electron_affinity_eV": 4.44, "ionisation_energy_hse06_eV": 5.38, "electron_affinity_hse06_eV": 4.23, "gap_at_face_eV": 0.74, "tensile_surface_stress_averaged_over_directions_N_per_m": 0.2, "outer_atoms_move_out_from_slab_middle_A": {"Cd": -1.5}}, "structure": {"cell": {"a": 6.518, "c": 13.042}, "sites": [["Hg", "2a", 0, 0, 0], ["Cd", "2b", 0, 0, 0.5], ["Cd", "4d", 0, 0.5, 0.25], ["Te", "8i", 0.2494, 0.2494, 0.3747]], "relaxed_in": "r²SCAN+rVV10", "starting_structure": "a calculated one from the Alexandria database", "slab": {"atoms": 24, "thickness_A": 19.6, "surface_cell": {"a": 6.52, "b": 6.52, "gamma": 90.0}}}, "ground_state": {"method": "r²SCAN+rVV10", "program": "dft", "energy_above_hull_meV_per_atom": 3, "magnetic_order": "none"}, "notes_on_the_results": {"notes": ["Relaxing moves Cd atoms by up to 1.5 Å, so the values are of a face that has rearranged, and may no longer end as it was cut.", "The values leave out spin–orbit coupling, which takes the crystal's gap from 0.74 to 0.49 eV, and can move both band edges."]}, "run_times": {"this_property": ["The learned potential PET-OMat, first guess at the structure, which DFT may not use (8 atoms): 9 s on 4 vCPUs (AMD EPYC).", "The learned potential PET-OMat, screening and relaxations of candidate slabs, 3 runs (at most 128 atoms): from 23 s (1 face) to 4.7 min (13 faces) on 16 vCPUs, summing to 5.5 min.", "r²SCAN+rVV10 single point, 6 runs (cell with vacuum): from 24 s (24 atoms, 9 k-points) to 2.2 min (64 atoms, 10 k-points) on 16 vCPUs, summing to 5.8 min.", "r²SCAN+rVV10 single point, 6 runs: from 20 s (8 atoms, 150 k-points) to 70 s (24 atoms, 16 k-points, cell with vacuum) on 4 vCPUs, summing to 3.3 min.", "r²SCAN+rVV10 single point (40 atoms, 10 k-points, cell with vacuum): 4 s on one H100 GPU.", "r²SCAN+rVV10 relaxation in a fixed cell, 6 runs (cell with vacuum): from 23 s (24 atoms, 9 k-points, 4 steps) to 3.2 min (64 atoms, 8 k-points, 5 steps) on 16 vCPUs, summing to 7.0 min.", "r²SCAN+rVV10 single point with band energies, 3 runs (cell with vacuum): from 37 s (24 atoms, 25 k-points, bands at 16 k-points) to 4.0 min (64 atoms, 10 k-points, bands at 10 k-points) on 16 vCPUs (AMD EPYC), summing to 6.3 min.", "r²SCAN+rVV10 single point with band energies (8 atoms, 75 k-points, bands at 1 k-point): 12 s on 4 vCPUs (Intel Xeon 6975P-C).", "HSE06 single point (8 atoms, 75 k-points): 23 s on 16 vCPUs (Intel Xeon).", "HSE06 single point, 2 runs (9 k-points, cell with vacuum): 5.0 min (16 atoms) and 21 min (24 atoms) on 16 vCPUs (AMD EPYC).", "HSE06 single point (40 atoms, 3 k-points, cell with vacuum): 47 min on 32 vCPUs (AMD EPYC).", "Together these used 39 vCPU-hours and 4 s of an H100.", "These runs were for 3 cuts of its faces together."]}}